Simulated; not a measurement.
{"formula": "LaPS4", "space_group": "I4_1/acd", "property": "point defect", "of": {"defect": "interstitial Li"}, "method": {"name": "r²SCAN+rVV10 supercell at one k-point, searched from several starting structures in PBEsol, corrected for its size, and set against HSE06's band edges", "program": "VASP 6.6.1, with our DFT code for the band edges and the permittivity, and pydefect 0.10.1 for the correction", "known_error": "This sort of defect wasn't checked systematically, but donors' levels deeper than 0.1 eV were 0.4 eV from measured ones on average, and anion vacancies' 0.6 eV; formation energies were 0.5 eV off for Schottky and Frenkel pairs, nearly all in halides, and a like calculation of neutral oxygen vacancies was 0.8 eV off."}, "notes": ["Charges from +1 to −3 were calculated, in a supercell of 48 atoms whose images lie 11.0 Å apart. There, at one mean-value k-point, away from Γ, VASP relaxed eleven defect structures with PBEsol, and then, with r²SCAN+rVV10, the best at each charge that the defect held. A relaxation stops, often at its first step in the second functional, once it is predicted to gain under 4 meV more in the first or 8 meV in the second, and that gain is counted. One that runs out of steps may have up to 50 meV left. The size correction (after Kumagai and Oba) uses a static permittivity of 9.0 to 10.7 by axis.", "Only its likeliest places were calculated, so a lower one may have been missed. Only the nearest neighbours are listed, so longer bonds may be left out. HSE06 often makes so wide a gap too narrow, by a few tenths of an eV or, in the widest, by over 2 eV, so levels may lie further from one edge or both than is given, and one just inside the true gap may be missed. The edges' error also passes into the formation energies of charged states, and of those with a shallow or localised carrier.", "The remaining notes are on the crystal's structure and ground state.", "The gap in r²SCAN+rVV10 is typically 20 to 30% too narrow, by our tests."], "caution": "Some of these results are doubtful; see the notes after them.", "values": {"host_band_gap_eV": 3.54, "stable_charges": [1], "further_charges_may_be_stable": true, "transition_levels": [], "formation_energy_with_fermi_level_at_valence_band_top_eV": {"+1": -1.51}, "formation_energy_with_fermi_level_in_mid_gap_eV": 0.26, "growth_for_these_energies": {"favours_the_defect": "most", "chemical_potentials_from_elements_at_0_K_eV": {"Li": -2.12}, "in_equilibrium_with": ["elemental P", "solid La₂S₃ from the Materials Project", "solid Li₄P₂S₆"]}}, "structure": {"origin_choice": 2, "cell": {"a": 11.003, "c": 19.516}, "sites": [["La", "8a", 0, 0.25, 0.375], ["La", "8b", 0, 0.25, 0.125], ["P", "16e", 0.0363, 0, 0.25], ["S", "32g", 0.0703, 0.0017, 0.8356], ["S", "32g", 0.095, 0.112, 0.0018]], "relaxed_in": "r²SCAN+rVV10", "starting_structure": "a calculated one from the Materials Project"}, "ground_state": {"method": "r²SCAN+rVV10", "program": "our DFT code", "energy_above_hull_meV_per_atom": 0, "magnetic_order": "none"}, "notes_on_the_results": {"notes": ["Aligned by the mean electrostatic potential, HSE06's valence-band top lies 0.39 eV below r²SCAN+rVV10's, and its conduction-band bottom 0.28 eV above r²SCAN+rVV10's, whose gap is 2.86 eV with the supercell's settings. Unless it is said below, a deep level stays put while those edges move, so its depth changes by that edge's shift.", "At a charge of +1, it has 4 S at 2.35 to 2.42 Å. At a charge of −1, it has 4 S at 2.39 to 2.51 Å. At a charge of −3, it has 5 S at 2.40 to 2.93 Å and 1 P at 2.91 Å, and one S atom has moved 1.1 Å towards it.", "From its element at 0 K, whatever else that would form, it costs 2.12 eV less.", "The following capture's numbers are only for information, and aren't settled, since the energy of one of its two charges isn't. At a charge of 0 the defect can capture a hole from the valence-band top, which frees 2.89 eV. The atoms then move, by 3.1 amu^½ Å in mass-weighted distance, and give 0.81 eV to phonons, so the emission peaks at 2.08 eV. Of that relaxation, 0.14 eV is the correction for the cell's size, mostly for the ions' polarisation beyond it. The motion and its forces are only those within the cell. By the forces that set off that motion, the phonons' mean energy is 34 meV, and so the Huang–Rhys factor is 24. That makes the band 0.39 eV wide at half its height in the cold, and 0.51 eV at 300 K. The two states' parabolas cross 1.3 eV up, which is the classical barrier to capture without light. Any error in HSE06's gap passes into these energies. This capture is at the level (+1/0), 2.89 eV above the valence-band top and 0.65 eV below the conduction-band bottom. That isn't among the levels above, since the state at a charge of 0 misses being stable by 0.04 eV where it comes nearest. In that state the electron traps itself. 26% of its orbital is on one P, with 34% in all on two S nearby. The P's 4 bonds to S, of 2.02 to 2.06 Å, lengthen by between 0.02 and 0.16 Å.", "At a charge of −3 at least one starting structure didn't settle, or rearranged the whole cell, and is left out. Much of the conduction-band bottom lies on La, whose 4f levels r²SCAN+rVV10 misplaces, so the defect's levels are less sure than usual. At a charge of −1 or −3 the defect has more electrons than its kind usually holds. The extra electrons may be trapped on the host's atoms beside it, and no run shows whether they would be lower if trapped far away. Not every starting structure settled in the search for a distortion that traps an electron at a charge of +1, so a lower state at a charge of 0 may have been missed.", "A charge more negative than 0 would be unusual for this defect, and isn't counted. Whether a charge more negative than +1 is stable isn't known, since that turns on an energy that this method can't give.", "These numbers aren't settled, and are only for information. With the Fermi level at the valence-band top, the formation energy came out at 1.38 eV at a charge of 0, 4.20 eV at −1, 7.78 eV at −2 and 11.06 eV at −3. Counted from the valence-band top, the runs put the level (+1/−1) at 2.85 eV and the level (−1/−3) at 3.43 eV.", "With the Fermi level less than 1.51 eV above the valence-band top its energy is below zero, so it would form until it had pushed the Fermi level back.", "The remaining notes are on the crystal's structure and ground state.", "Learned potentials relaxed some other structures of this formula and put them higher, and DFT didn't calculate them, so one may still be lower."]}, "run_times": {"this_property": ["Our DFT code, r²SCAN single point (48 atoms, 2×2×2 k-mesh): 24 s on 4 vCPUs (AMD EPYC).", "Our DFT code, r²SCAN single point (48 atoms, 32 k-points): 17 s on 16 vCPUs (AMD EPYC).", "Our DFT code, r²SCAN single point with band energies, 4 runs (48 atoms): from 15 s (2×2×2 k-mesh, bands at 11 k-points) to 32 s (2×2×2 k-mesh, bands at 32 k-points) on 16 vCPUs (AMD EPYC), summing to 81 s.", "Our DFT code, HSE06 single point with band energies (48 atoms, 9 k-points, bands at 2 k-points): 6.1 min on 32 vCPUs (AMD EPYC).", "Our DFT code, r²SCAN DFPT Γ-point phonons, permittivity and Born charges with their ground state (48 atoms, 16 k-points, further k-points of its own for the field's response): 2.8 min on 16 vCPUs (AMD EPYC).", "pydefect, finite-size charge corrections, 19 runs: 2 to 3 s each on 4 vCPUs (AMD EPYC), summing to 42 s.", "Its runs, timed or not, include those on the perfect crystal, and any on an element, but not those behind its hull of competing phases."]}}